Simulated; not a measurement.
{"formula": "Zn4TeSe3", "space_group": "P-43m", "property": "Seebeck coefficient against doping and temperature", "of": {"carriers": "electrons"}, "method": {"name": "Boltzmann equation at a constant relaxation time, on r²SCAN's bands with spin–orbit coupling and without rVV10", "program": "The DFT code and BoltzTraP2 26.3.1"}, "notes": ["BoltzTraP2 interpolated the bands from 75 k-points that symmetry leaves distinct, and misses further points near the edges by about 1 meV.", "Each mass is that of one parabolic band with as many electrons and the same conductivity or Seebeck coefficient.", "While one sign of carrier conducts, the coefficient depends on how the relaxation time changes with energy, and not on its length. The second set of values has scattering in proportion to the density of states, which in doped crystals missed measurements by more, nearly always falling short, and sometimes had the wrong sign.", "The highest power factor is sought among the dopings of 10¹⁷ to 10²¹ per cm³ that give the coefficient the carriers' own sign, and leave the Fermi level within 0.5 eV of the gap.", "Doping only moves the Fermi level in the static crystal's bands, which is crude at 10²¹ per cm³. Phonon drag and polarons are left out, and whether the crystal can be so doped or so heated isn't calculated.", "The remaining notes are on the crystal's structure and ground state.", "The gap in r²SCAN+rVV10 is typically 20 to 30% too narrow, by our tests.", "With spin–orbit coupling a gap in r²SCAN+rVV10 is usually too narrow, so it needn't be nearer the real one than the gap without."], "caution": "Some of these results are doubtful; see the notes after them.", "values": {"net_doping_per_cm3": [1e+18, 1e+19, 1e+20, 1e+21], "seebeck_coefficient_microvolt_per_K": {"300 K": [-238, -85, -24, null], "600 K": [-328, -150, -48, null], "900 K": [-386, -200, -72, null]}, "seebeck_coefficient_with_scattering_by_density_of_states_microvolt_per_K": {"300 K": [-187, -49, -5, null], "600 K": [-271, -99, -11, null], "900 K": [-323, -139, -20, null]}, "conductivity_over_relaxation_time_1e18_per_ohm_m_s": {"300 K": [0.2, 1.8, 12, null], "600 K": [0.18, 1.7, 12, null], "900 K": [0.17, 1.6, 12, null]}, "undoped_seebeck_coefficient_microvolt_per_K": {"900 K": -506}, "undoped_seebeck_coefficient_with_scattering_by_density_of_states_microvolt_per_K": {"900 K": -802}, "undoped_conductivity_over_relaxation_time_1e18_per_ohm_m_s": {"900 K": 0.0006}, "undoped_carriers_of_each_sign_per_cm3": {"900 K": 2900000000000000.0}, "fermi_level_above_the_conduction_band_bottom_eV": {"300 K": [0.0, 0.11, 0.45, null], "600 K": [-0.06, 0.09, 0.44, null], "900 K": [-0.15, 0.05, 0.42, null]}, "conductivity_mass_in_electron_masses": {"300 K": [0.14, 0.16, 0.23, null], "600 K": [0.15, 0.17, 0.23, null], "900 K": [0.17, 0.18, 0.24, null]}, "seebeck_mass_in_electron_masses": {"300 K": [0.13, 0.14, 0.17, null], "600 K": [0.14, 0.14, 0.17, null], "900 K": [0.14, 0.15, 0.18, null]}, "highest_power_factor_over_relaxation_time_1e10_W_per_m_K2_s": {"300 K": 1.4, "600 K": 3.9, "900 K": 7.0}, "doping_at_that_power_factor_per_cm3": {"300 K": 4e+18, "600 K": 1e+19, "900 K": 3e+19}, "seebeck_coefficient_at_that_power_factor_microvolt_per_K": {"300 K": -134, "600 K": -133, "900 K": -135}, "gap_of_these_bands_eV": 1.45}, "structure": {"cell": {"a": 5.754}, "sites": [["Zn", "4e", 0.2591, 0.2591, 0.2591], ["Te", "1a", 0, 0, 0], ["Se", "3c", 0, 0.5, 0.5]], "relaxed_in": "r²SCAN+rVV10", "starting_structure": "an ordered model of a disordered alloy, made by putting other elements into a structure from the Materials Project or the Crystallography Open Database and relaxing it with the learned potential PET-OMat"}, "ground_state": {"method": "r²SCAN+rVV10", "program": "dft", "energy_above_hull_meV_per_atom": 20, "magnetic_order": "none"}, "notes_on_the_results": {"notes": ["The bands have a gap of 1.45 eV, against a gap of 1.62 eV without spin–orbit coupling.", "Within 0.3 eV of their bottom, the conduction bands have minima at Γ (one valley).", "The undoped values hang on the gap, and the coefficient above all on the assumption that electrons and holes have the same relaxation time. At 900 K they hold only for a perfect crystal, since a real one's defects can outnumber so few carriers. At 900 K the coefficient can be tens of μV/K off, since the sums count no state over 18 kT from the Fermi level. At 300 and 600 K the gap is too wide for the sums to give them.", "A null Seebeck coefficient at one doping is where the Fermi level would lie over 0.5 eV beyond the gap, which wasn't calculated."], "on_the_method": {"known_error": "In our only tests with gaps over 1 eV in r²SCAN, on three oxides and TiCoSb, whose gaps reach 2.2 eV, it fell short of all 14 measured coefficients, typically by a third."}}, "run_times": {"this_property": ["r²SCAN single point, 2 runs (8 atoms): 8 s (54 k-points) and 8 s (256 k-points) on 4 vCPUs (AMD EPYC).", "r²SCAN single point with band energies, 2 runs (8 atoms, 54 k-points): 7 s (bands at 3 k-points) and 10 s (bands at 36 k-points) on 4 vCPUs (AMD EPYC).", "r²SCAN+SOC single point with band energies, 2 runs (8 atoms, 54 k-points): 20 s (bands at 8 k-points) and 28 s (bands at 19 k-points) on 4 vCPUs (AMD EPYC).", "r²SCAN+SOC single point with band energies, 2 runs (8 atoms, 54 k-points): 12 s (bands at 26 k-points) and 18 s (bands at 50 k-points) on 16 vCPUs (AMD EPYC).", "BoltzTraP2, band interpolation and Boltzmann transport (8 atoms, 12 bands, 75 irreducible k-points): 9 s on 4 vCPUs (AMD EPYC).", "BoltzTraP2, band interpolation and search for valleys (8 atoms, 12 bands, 75 irreducible k-points): 8 s on 4 vCPUs (AMD EPYC).", "Together these used 15 vCPU-minutes."]}}